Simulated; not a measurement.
{"material": "amorphous Al₃O₃N", "defect": "Ni in place of Al", "method": "These results are calculated by density functional theory, in the hybrid HSE06 unless a key names another functional. The film is modelled by 6 periodic cells, with no surface, which were chosen from 12 for a low energy and a wide gap. First the learned potential PET-MAD-S 1.6 quenched them from the melt at about 60 K/ps, with springs to keep hot anions from pairing. r²SCAN then aged each by keeping whichever of over 100 local disturbances lowered it, and r²SCAN+rVV10 relaxed it to zero stress. Plain r²SCAN then relaxed its atoms once more. Each site is a random Al atom of a cell. The film only relaxes about the defect, and isn't melted or annealed with it, so an impurity that was there during growth may be bonded otherwise. Our plane-wave PAW DFT code relaxed each charge at fixed volume and spin, first in r²SCAN (500 eV) from distorted starts and from the neighbouring charges' structures, and then in HSE06 (450 eV) from the best of those, at the k-point (¼, ¼, ¼), with Γ too for the band edges. Spin–orbit coupling and zero-point motion are left out. Charged cells have Kumagai and Oba's correction, and vertical levels that of Gake et al., both in our own code, with the film's dielectric constants from perturbation theory in r²SCAN, at Γ in one to three of its cells.", "known_error": "In our tests, mostly on vacancies, H and main-group guests in oxides and nitrides, a site's thermodynamic level in HSE06 moved by 0.05 eV in VASP at the same structures (root mean square), by 0.2 in a cell four times as large, and by 0.2 with 60% more starts, which moved a mean of six sites by 0.1. Most hardly moved, and a few by 1 eV or more. Those starts moved HSE06's vertical levels by 0.4 eV, and formation energies in both HSE06 and r²SCAN by 0.2, apart from two sites in Si₃N₄. Where we compared them, HSE06's gaps of such cells lay from about 1.5 eV under measured ones (SiO₂ and AlN) to about 1 over (Nb₂O₅), so whether a level near an edge is in a real film's gap isn't settled.", "check_against_measurements": "We found no measured level of an identified defect in an amorphous nitride. In HSE06, eleven vertical levels in amorphous oxides were 0.9 eV from measured absorption, photoemission and detrapping energies (root mean square), which misses our bar of 0.6, though an absorption also has the attraction that these leave out. The error in a change was 1.2 eV, against 2.1 for predicting none. HSE06's thermodynamic levels in two silicate glasses failed against redox potentials in melts: under 80% of pairs were in order, and changes were worse than predicting none. A melt compensates each charge and these cells don't, and the errors follow the defect's charge, by about 1 eV for each unit.", "definitions": "A level is the Fermi level at which two relaxed charges are equal in energy, whatever barrier lies between them. A vertical level keeps the atoms of its first charge, and has no attraction between electron and hole. Each method's edges are its own highest filled and lowest empty levels of the same cell with nothing added. They can be tail states, and they and the film's own traps can lie on the miscoordinated atoms that a fast quench leaves. U is the level at which a charge gains an electron less that at which it loses one. It is given only at sites where every carrier is on or beside the defect, and the spin on the Ni changes in both steps with no bond between anions made or broken, so its mean needn't be the difference of the mean levels. A carrier counts as spread if under about half of it lies in a sphere of 15 atoms' volume. So small a cell can't hold a shallow, hydrogen-like state. A state with no unpaired electron is spin-restricted. Each method has its own state of each charge, which is the lowest that it found, except that one with a spread carrier has to be 0.7 eV lower to count, and one with a carrier trapped elsewhere 0.5 eV. Charges that weren't tried can be lower, as the film itself can trap further carriers. A bond is any contact within 0.45 Å of the covalent radii's sum that no third atom bridges at over 80°. Formation energies have the Fermi level at the method's own valence edge, and exchange atoms with fcc Ni and fcc Al. They leave out what the glass itself gained, where undoing the defect shows a gain. If the Ni held all the change, its formal valence would be the charge plus 3. An atom's spin or share is that in its Voronoi cell.", "charges_tried": ["+1", "0", "−1", "−2"], "site": "1 of 6", "place_angstrom": [1.24, 9.18, -0.06], "bonds_of_the_Al_that_was_there_in_r2scan": "O at 1.82, O at 1.86, O at 1.95, O at 2.03, N at 2.06, O at 2.21 Å", "the_host_cells_atoms_by_number_of_bonds_in_r2scan": {"Al": {"4": 28, "5": 18, "6": 2}, "N": {"4": 16}, "O": {"3": 42, "4": 6}}, "structure_before_relaxing_made_from_the_r2scan_host": {"lattice_angstrom": [[10.774, 0.157, -0.122], [0.156, 10.521, -0.106], [-0.125, -0.107, 10.393]], "positions_angstrom": {"Al1": [5.99, 8.97, 6.45], "Al2": [10.01, 6.45, 3.83], "Al3": [9.03, 1.43, 5.79], "Al4": [8.91, 4.78, 9.29], "Al5": [5.64, 1.36, 5.29], "Al6": [7.68, 0.82, 0.96], "Al7": [2.91, 2.69, 2.61], "Al8": [1.27, 5.14, 8.08], "Al9": [4.89, 2.21, 9.53], "Al10": [9.44, 9.03, 2.05], "Al11": [3.37, 8.53, 4.75], "Al12": [6.07, 7.65, 3.89], "Al13": [5.68, 3.26, 1.41], "Al14": [7.52, 6.14, 5.97], "Al15": [10.36, 1.23, 1.78], "Al16": [0.39, 3.53, 4.42], "Al17": [7.42, 10.26, 3.69], "Al18": [6.94, 5.5, 3.08], "Al19": [7.24, 8.26, 1.04], "Al20": [1.81, 1.63, 10.02], "Al21": [9.11, 9.63, 8.13], "Al22": [4.69, 8.65, 9.72], "Al23": [5.06, 0.33, 1.96], "Al24": [8.85, 3.89, 2.1], "Al25": [1.78, 0.96, 4.71], "Al26": [5.54, 5.31, 9.24], "Al27": [4.84, 6.03, 6.11], "Al28": [10.25, 7.15, 7.22], "Al29": [6.33, 3.28, 6.9], "Al30": [2.38, 6.76, 10.2], "Al31": [2.74, 8.06, 7.6], "Al32": [7.39, 7.44, 8.73], "Al33": [1.91, 7.12, 2.56], "Al34": [1.87, 6.08, 5.5], "Al35": [10.3, 6.59, 0.78], "Al36": [6.49, 0.01, 8.87], "Al37": [3.19, 3.37, 5.77], "Al38": [1.0, 2.23, 6.86], "Al39": [0.38, 3.56, 1.07], "Al40": [0.56, 10.11, 7.22], "Al41": [9.68, 1.63, 9.02], "Al42": [9.36, 4.03, 6.96], "Al43": [2.33, 10.33, 2.22], "Al44": [8.98, 8.81, 5.14], "Al45": [3.57, 0.42, 7.5], "Al46": [3.39, 4.56, 0.68], "Al47": [4.64, 7.42, 1.71], "N48": [1.4, 6.79, 7.15], "N49": [10.15, 3.0, 5.73], "N50": [7.06, 8.84, 4.82], "N51": [2.11, 2.83, 4.29], "N52": [2.14, 3.19, 0.93], "N53": [9.74, 4.83, 0.56], "N54": [3.16, 6.29, 1.48], "N55": [6.66, 8.75, 9.76], "N56": [10.15, 5.36, 7.97], "N57": [4.9, 3.92, 10.24], "N58": [5.91, 1.47, 0.71], "N59": [2.81, 8.33, 9.42], "N60": [6.42, 7.02, 2.15], "N61": [4.21, 7.85, 6.32], "N62": [7.74, 9.84, 1.96], "N63": [6.2, 5.98, 4.72], "O64": [4.31, 3.71, 2.37], "O65": [7.42, 9.76, 7.37], "O66": [1.89, 8.7, 1.81], "O67": [4.75, -0.51, 8.6], "O68": [4.79, 9.22, 1.15], "O69": [10.84, 9.83, 8.81], "O70": [1.8, 3.84, 6.99], "O71": [7.35, 5.7, 9.3], "O72": [8.72, 5.33, 3.31], "O73": [2.31, 5.14, 9.49], "O74": [9.72, 8.23, 3.62], "O75": [10.38, 10.09, 1.11], "O76": [4.94, 2.91, 5.73], "O77": [0.61, 7.18, 10.34], "O78": [9.13, 6.86, 5.64], "O79": [7.71, 4.49, 6.58], "O80": [4.86, 6.79, 9.92], "O81": [5.05, 10.56, 6.09], "O82": [8.79, 0.1, 4.65], "O83": [4.45, 8.07, 3.44], "O84": [2.8, 10.04, 4.12], "O85": [5.85, 0.78, 3.61], "O86": [10.16, 8.96, 6.5], "O87": [1.85, 0.24, 0.53], "O88": [3.33, 1.58, 9.03], "O89": [7.06, 4.02, 2.12], "O90": [2.33, 9.75, 7.17], "O91": [3.51, 1.04, 2.34], "O92": [2.07, 7.37, 4.32], "O93": [0.46, 5.27, 4.8], "O94": [2.72, 1.62, 6.4], "O95": [0.7, 1.71, 8.53], "O96": [9.4, 0.74, 7.43], "O97": [7.26, 1.95, 5.84], "O98": [10.54, 3.45, 2.64], "O99": [5.31, 4.86, 7.5], "O100": [0.86, 0.83, 3.06], "O101": [0.33, 6.33, 2.46], "O102": [8.96, 7.67, 1.02], "O103": [6.68, 7.24, 7.11], "O104": [3.39, 5.18, 5.51], "O105": [10.62, 2.14, 0.23], "O106": [0.5, 0.65, 5.9], "O107": [8.19, 0.52, 9.65], "O108": [8.87, 3.16, 8.53], "O109": [6.04, 1.97, 8.24], "O110": [8.69, 1.96, 1.89], "O111": [9.06, 7.84, 8.43], "Ni112": [1.24, 9.18, -0.06]}}, "gap_in_hse06_ev": 4.67, "gap_in_r2scan_ev": 3.72, "levels": [{"charges": "+1/0", "above_valence_edge_in_hse06_ev": 1.18, "below_conduction_edge_in_hse06_ev": 3.49, "above_valence_edge_in_r2scan_ev": 0.3, "notes_on_hse06": ["Here a carrier lies mainly on the film's atoms beyond the defect's first neighbours at charge 0, in a trap that the film has anyway or that the defect made."]}, {"charges": "0/−1", "above_valence_edge_in_hse06_ev": 1.8, "below_conduction_edge_in_hse06_ev": 2.86, "above_valence_edge_in_r2scan_ev": 1.19, "notes_on_hse06": ["Here a carrier lies mainly on the film's atoms beyond the defect's first neighbours at charge 0, in a trap that the film has anyway or that the defect made."]}, {"charges": "−1/−2", "above_valence_edge_in_hse06_ev": 5.08, "below_conduction_edge_in_hse06_ev": -0.41, "above_valence_edge_in_r2scan_ev": 4.34, "notes_on_hse06": ["Here it lies above the conduction edge, so charge −2 is at best metastable."]}], "vertical_levels": [{"from_charge": "−1", "to_charge": "0", "above_valence_edge_in_hse06_ev": 0.55, "below_conduction_edge_in_hse06_ev": 4.12}, {"from_charge": "−2", "to_charge": "−1", "above_valence_edge_in_hse06_ev": 3.54, "below_conduction_edge_in_hse06_ev": 1.13}], "states_in_hse06": [{"charge": "+1", "unpaired_electrons": 2, "carriers": "on or beside the defect", "lowest_of_the_charges_tried_at_fermi_levels": "below 1.18 eV", "formation_energy_in_r2scan_ev": 5.27, "correction_included_in_hse06_ev": 0.23, "bonds_of_the_added_Ni": "O at 1.94, O at 1.97, O at 2.01, O at 2.07, O at 2.08 Å", "atoms_with_most_spin": [{"atom": "Ni112", "spin": 1.73}, {"atom": "N59", "spin": -0.76, "from_the_added_atom_angstrom": 2.9, "bonds": "Al at 1.84, Al at 1.85, Al at 1.88 Å"}, {"atom": "N55", "spin": 0.72, "from_the_added_atom_angstrom": 5.0, "bonds": "Al at 1.80, Al at 1.82, Al at 1.88 Å"}], "other_minima": [{"uncorrected_energy_over_this_in_hse06_ev": 0.04, "unpaired_electrons": 4, "carriers": "some trapped elsewhere in the film"}, {"uncorrected_energy_over_this_in_hse06_ev": 1.07, "unpaired_electrons": 0}], "unpaired_electrons_tried_in_either_method": [0, 2, 4], "starts": {"HSE06": 3, "r²SCAN": 20}, "largest_force_ev_per_angstrom": 0.057, "relaxed_positions_of_atoms_that_moved_over_0.15_angstrom": {"Al15": [10.33, 1.37, 1.86], "Al22": [4.83, 8.81, 9.75], "Al32": [7.47, 7.27, 8.66], "Al36": [6.53, 0.47, 8.49], "N55": [6.66, 8.39, 9.81], "N59": [3.15, 8.1, 9.28], "O67": [4.89, -0.29, 8.78], "O69": [10.62, 10.07, 8.85], "O75": [10.24, 10.25, 1.19], "O80": [5.0, 6.85, 9.99], "O81": [5.11, 10.6, 6.23], "O90": [2.33, 9.75, 7.4], "O107": [8.0, 0.54, 9.6], "O109": [6.0, 2.16, 8.24], "Ni112": [0.89, 9.27, 0.15]}}, {"charge": "0", "unpaired_electrons": 1, "carriers": "some trapped elsewhere in the film", "lowest_of_the_charges_tried_at_fermi_levels": "above 1.18 eV and below 1.80 eV", "formation_energy_in_r2scan_ev": 5.58, "bonds_of_the_added_Ni": "O at 1.94, O at 1.96, O at 2.04, O at 2.07, O at 2.08 Å", "atoms_with_most_spin": [{"atom": "Ni112", "spin": 1.73}, {"atom": "N59", "spin": -0.74, "from_the_added_atom_angstrom": 2.8, "bonds": "Al at 1.83, Al at 1.85, Al at 1.90 Å"}, {"atom": "O80", "spin": -0.15, "from_the_added_atom_angstrom": 4.8, "bonds": "Al at 1.78, Al at 1.90, Al at 2.16 Å"}], "other_minima": [{"uncorrected_energy_over_this_in_hse06_ev": 0.06, "unpaired_electrons": 3}, {"uncorrected_energy_over_this_in_hse06_ev": 0.28, "unpaired_electrons": 3}, {"uncorrected_energy_over_this_in_hse06_ev": 0.28, "unpaired_electrons": 1}], "unpaired_electrons_tried_in_either_method": [1, 3], "starts": {"HSE06": 5, "r²SCAN": 13}, "largest_force_ev_per_angstrom": 0.013, "relaxed_positions_of_atoms_that_moved_over_0.15_angstrom": {"Al22": [4.85, 8.7, 9.73], "N59": [3.11, 8.08, 9.3], "O69": [10.66, 10.03, 8.82], "O75": [10.25, 10.23, 1.22], "O90": [2.31, 9.73, 7.35], "Ni112": [0.9, 9.25, 0.14]}}, {"charge": "−1", "unpaired_electrons": 2, "carriers": "on or beside the defect", "lowest_of_the_charges_tried_at_fermi_levels": "above 1.80 eV", "formation_energy_in_r2scan_ev": 6.76, "correction_included_in_hse06_ev": 0.13, "bonds_of_the_added_Ni": "O at 1.95, O at 2.01, O at 2.11, O at 2.12, N at 2.27, O at 2.32 Å", "atoms_with_most_spin": [{"atom": "Ni112", "spin": 1.73}], "unpaired_electrons_tried_in_either_method": [0, 2], "starts": {"HSE06": 1, "r²SCAN": 12}, "largest_force_ev_per_angstrom": 0.019, "relaxed_positions_of_atoms_that_moved_over_0.15_angstrom": {"N59": [2.93, 8.22, 9.37], "O69": [10.73, 10.04, 8.77], "O75": [10.28, 10.18, 1.18], "O77": [0.56, 7.0, 10.27], "O80": [4.99, 6.78, 10.08]}}, {"charge": "−2", "unpaired_electrons": 1, "carriers": "on or beside the defect", "formation_energy_in_r2scan_ev": 11.1, "correction_included_in_hse06_ev": 0.65, "bonds_of_the_added_Ni": "O at 2.02, O at 2.03, O at 2.07, O at 2.11 Å", "atoms_with_most_spin": [{"atom": "Ni112", "spin": 0.96}], "other_minima": [{"uncorrected_energy_over_this_in_hse06_ev": 0.08, "unpaired_electrons": 3, "carriers": "some trapped elsewhere in the film"}], "unpaired_electrons_tried_in_either_method": [1, 3], "starts": {"HSE06": 2, "r²SCAN": 12}, "largest_force_ev_per_angstrom": 0.042, "relaxed_positions_of_atoms_that_moved_over_0.15_angstrom": {"Al6": [7.88, 0.75, 1.01], "Al15": [10.33, 1.48, 1.92], "Al22": [4.83, 8.59, 9.7], "N59": [3.25, 7.92, 9.19], "N62": [7.53, 9.8, 2.01], "O66": [1.75, 8.68, 1.94], "O69": [10.67, 10.08, 8.78], "O75": [9.85, 10.48, 1.3], "O77": [0.53, 6.93, 10.2], "O80": [5.24, 6.73, 10.28], "O110": [8.6, 2.12, 1.95], "Ni112": [0.97, 9.07, 0.03]}}]}